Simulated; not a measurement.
{"formula": "RbBiZnO3", "space_group": "P2_1/m", "property": "band gap", "method": {"name": "HSE06, without phonons or spin–orbit coupling, but for the values that name the coupling", "program": "dft", "known_error": "In our tests on 56 compounds of Tl, Pb or Bi, HSE06 without spin–orbit coupling missed the measured gap by 0.5 eV on average, and was usually too wide."}, "notes": ["HSE06's band edges were sought on its k-mesh, at points where the ground state's bands lie at or near their edges, and where its own levels pointed to a narrower gap. So a place that symmetry doesn't fix is usually taken from those bands, and is only rough.", "The change that spin–orbit coupling makes to the gap is from HSE06 made self-consistent with it.", "In our tests on 16 gaps under 4 eV, HSE06 with the coupling was 0.2 eV narrower than measured on average, and it can be 1 eV narrower in an ionic crystal.", "Coordinates of k are in the reciprocal axes of the conventional cell."], "values": {"band_gap_eV": 3.36, "gap_type": "indirect", "valence_top_at": "near k = (0, 0.17, 0)", "conduction_bottom_at": "zone-boundary point k = (0, 0, 0.5)", "least_direct_gap_eV": 3.52, "least_direct_gap_at": "zone-boundary point k = (0, 0, 0.5)", "band_gap_with_spin_orbit_eV": 3.14, "least_direct_gap_with_spin_orbit_eV": 3.28}, "structure": {"cell": {"a": 8.063, "b": 3.477, "c": 8.007, "beta": 96.49}, "sites": [["Rb", "2e", 0.1818, 0.25, 0.1423], ["Bi", "2e", 0.1731, 0.25, 0.6069], ["Zn", "2e", 0.5799, 0.25, 0.1168], ["O", "2e", 0.5289, 0.25, 0.859], ["O", "2e", 0.8204, 0.25, 0.2035], ["O", "2e", 0.9133, 0.25, 0.599]], "relaxed_in": "r²SCAN", "starting_structure": "a calculated one from the Alexandria database"}, "ground_state": {"method": "r²SCAN", "program": "dft", "energy_above_hull_meV_per_atom": 76, "band_gap_eV": 2.43, "band_gap_with_spin_orbit_eV": 2.2, "magnetic_order": "none"}, "run_times": {"this_property": ["HSE06 single point with band energies, 2 runs (12 atoms): 13 s (20 k-points, bands at 1 k-point) and 24 s (48 k-points, bands at 4 k-points) on 16 vCPUs (Intel Xeon).", "HSE06+SOC single point with band energies (12 atoms, 20 k-points, bands at 1 k-point): 96 s on 16 vCPUs (Intel Xeon).", "Together these used 35 vCPU-minutes."]}}